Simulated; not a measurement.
{"material": "amorphous SiO₂/largely crystalline HfO₂ with an oxide layer of 75% Ac and 25% Ce", "family": "dipole layers between amorphous silica and largely crystalline hafnia", "design": {"dopant": "Ac", "codopant": "Ce", "share": 25}, "added_cations_1e14_per_cm2": {"Ac": 5.44, "Ce": 1.81}, "method": "Learned potentials made this structure. NEP89 quenched the two films, and PET-MAD relaxed them, and then, with every mass set to 25 u, melted the middle of the stack at 5000 K, held it at 3200 K for 4.5 ps, cooled it to 1400 K in 9 ps and then to 100 K, and relaxed it. r²SCAN at 500 eV (PAW, Γ point, dipole correction) then relaxed it for up to 12 steps, towards 0.12 eV/Å. Atoms tagged 0 stayed where the potentials put them, and those tagged 2 moved as one body. The undoped stacks' and crystalline oxides' values were calculated beforehand in the DFT code, with the same PAW files. A threshold shift is the vacuum step of a blank, which is the same stack with a layer of HfO₂, less this stack's.", "check_against_measurements": "This method missed its check: for six elements, differences between mean shifts were 0.32 V off, where 0.25 was allowed and predicting no change gives 0.44. That supports a large change's direction, and not its size. The other quantities are unchecked. No measured shift was compared for Ac. No measured shift was compared for Ce.", "limits": "There is no silicon channel, gate metal or fixed charge, and the layer was put at the interface by hand. The potentials have no explicit long-range electrostatics. PET-MAD's energies favour large dipoles more than r²SCAN's do, so it probably exaggerates differences between layers. The slab's free faces can set its gap. The melt's height is fixed by an assumed volume for each oxide, which the added thickness mostly repeats.", "note": "This is one small glass. Its step scatters from glass to glass by 0.6 to 1.2 V, depending on the layer, so only the mean of many is a prediction. A state's shares are as the DFT code divides it among the atoms, and another division would give other shares.", "zero_of_the_shifts": "The blank only adds HfO₂ to HfO₂, which should shift nothing, yet its vacuum step lies 0.26 ± 0.05 V from that of the stack with no layer, for an unknown cause. So the zero of these shifts is unsure by about that much, and those from the blank were mostly more negative than the measured ones.", "threshold_shift_of_all_cells_V": {"mean": -0.518, "standard_error": 0.067, "cells": 126, "mean_from_the_stack_with_no_layer": -0.249}, "r2SCAN": {"vacuum_step_hafnia_less_silica_eV": -0.994, "slab_gap_eV": 1.495, "highest_filled_state_shares": {"Si": 0.0, "O": 0.94, "Hf": 0.05, "Ce": 0.0, "Ac": 0.01}, "lowest_empty_state_shares": {"Si": 0.0, "O": 0.05, "Hf": 0.0, "Ce": 0.94, "Ac": 0.0}, "threshold_shift_V": -1.088, "largest_force_left_eV_per_angstrom": 0.119, "dopants": {"Ac": {"effective_coordination_number": 5.35, "oxygen_bond_angstrom": 2.526, "share_of_its_oxygens_on_Si": 0.64, "share_of_its_oxygens_on_Hf": 0.36}, "Ce": {"effective_coordination_number": 5.79, "oxygen_bond_angstrom": 2.282, "share_of_its_oxygens_on_Si": 0.25, "share_of_its_oxygens_on_Hf": 0.83}}, "Si_O_Si_bridges": 40, "oxygens_on_one_Si": 16, "O_O_bonds": 0}, "structure_from_the_learned_potentials": {"cell_angstrom": [10.5, 10.5, 30.0], "elements": "Si Si Si O O Si O Si O O O O O Si O Si O Si O O O Si O O Si O O O O O Si Si Si O Si Si O Si O O O O Si O Si O O O O O Si Si O O O Si Si O O O Si O O Si O O O O O O O O Hf O O O Hf O O O O O O O O O O O Hf Hf O O O O Hf O Hf Hf Hf Hf Hf O O O O Hf O Hf O Hf Hf O O O O Hf O O Hf O Hf Hf Hf O O Hf Hf O Hf Hf O O O O Hf O O O O O O O O O O Ce O O Ac O O Ac Ac O Ce O O Ac O O O O Ac Ac O", "tags": "100000100111101010100010000011111100110000011010001111111110111101101000122212212212222111111221112121211212122211211122211221112212212111221221111111111111111111111", "positions_angstrom": [[7.298, 4.175, 12.433], [4.351, 6.326, 8.985], [2.448, 8.462, 8.136], [2.838, 4.144, 6.296], [7.627, 9.33, 5.438], [5.653, 1.527, 7.886], [5.073, 0.858, 9.211], [7.677, 0.293, 6.133], [6.146, 0.677, 6.566], [2.604, 2.096, 12.803], [6.92, 3.917, 13.968], [4.02, 6.222, 10.568], [7.968, 2.834, 11.771], [7.079, 5.138, 6.239], [3.102, 10.17, 13.549], [1.261, 4.443, 6.546], [1.092, 4.047, 13.113], [0.442, 7.311, 6.487], [5.176, 9.226, 10.675], [1.574, 8.473, 6.753], [0.241, 3.421, 5.745], [9.214, 2.897, 6.061], [3.824, 9.982, 18.993], [8.537, 1.519, 5.402], [8.112, 7.9, 6.068], [5.745, 7.101, 8.827], [7.882, 7.853, 7.689], [10.353, 6.924, 7.938], [0.936, 5.818, 10.19], [8.086, 0.297, 14.357], [0.304, 7.141, 9.514], [9.142, 9.613, 14.931], [8.537, 6.835, 11.52], [9.92, 7.59, 10.863], [7.291, 6.694, 8.679], [4.309, 4.074, 6.975], [6.027, 4.601, 11.489], [0.75, 5.092, 14.36], [3.362, 9.729, 8.484], [4.557, 2.524, 7.287], [8.149, 4.062, 5.677], [8.451, 0.153, 7.551], [8.473, 1.536, 8.419], [7.863, 7.938, 12.427], [4.202, 10.178, 9.863], [7.405, 5.312, 7.83], [1.427, 8.323, 9.45], [3.285, 7.091, 8.051], [7.002, 2.208, 8.489], [9.685, 7.836, 5.634], [4.741, 5.543, 11.894], [9.351, 2.332, 11.05], [7.94, 6.448, 10.08], [3.581, 4.555, 12.49], [10.253, 1.616, 12.115], [3.952, 9.191, 14.619], [3.603, 0.859, 12.506], [8.93, 1.202, 9.931], [9.971, 3.597, 10.228], [4.376, 4.826, 8.409], [2.359, 3.578, 12.202], [8.435, 5.427, 12.351], [2.029, 3.524, 10.608], [0.861, 4.255, 9.756], [0.984, 4.418, 8.166], [3.173, 0.293, 11.01], [5.134, 1.179, 12.766], [9.368, 2.627, 7.659], [3.511, 9.558, 16.147], [7.318, 6.586, 5.504], [1.026, 5.926, 5.908], [5.529, 4.662, 6.049], [2.857, 10.361, 20.775], [3.883, 6.559, 22.775], [6.37, 1.312, 24.534], [3.883, 10.058, 22.777], [8.648, 3.041, 20.599], [6.412, 6.559, 22.578], [1.165, 6.555, 22.599], [7.838, 4.847, 20.646], [6.369, 4.81, 24.532], [3.571, 1.305, 24.595], [6.896, 8.846, 19.952], [8.81, 8.306, 24.598], [1.125, 4.805, 24.555], [6.37, 8.315, 24.528], [9.139, 3.052, 22.783], [3.785, 2.027, 15.957], [8.237, 10.246, 20.72], [5.17, 8.328, 19.006], [4.349, 8.254, 21.0], [4.569, 1.081, 20.974], [8.819, 2.226, 16.436], [6.412, 10.066, 22.574], [2.422, 6.556, 24.178], [9.319, 8.389, 20.98], [5.415, 1.74, 19.197], [2.761, 3.503, 16.916], [10.257, 1.304, 23.078], [3.034, 0.591, 17.358], [7.663, 10.057, 24.162], [6.062, 6.491, 19.573], [1.166, 10.057, 22.597], [4.175, 4.969, 16.882], [2.938, 4.865, 20.854], [2.421, 3.054, 24.178], [7.242, 1.51, 20.192], [10.254, 4.803, 23.08], [10.411, 4.378, 20.945], [7.663, 6.556, 24.165], [2.422, 10.056, 24.179], [9.139, 10.054, 22.781], [0.944, 7.123, 17.324], [1.269, 10.347, 18.173], [6.414, 3.055, 22.575], [1.612, 3.482, 20.327], [9.629, 1.261, 21.121], [1.528, 4.201, 18.414], [7.662, 3.053, 24.164], [3.57, 8.306, 24.594], [5.001, 4.808, 23.059], [10.059, 1.164, 17.702], [7.888, 6.823, 20.499], [1.167, 3.05, 22.596], [3.885, 3.057, 22.779], [2.844, 6.869, 20.792], [5.85, 5.354, 17.932], [5.318, 7.424, 17.152], [5.0, 8.31, 23.056], [5.002, 1.308, 23.058], [1.853, 1.466, 20.514], [1.126, 8.307, 24.555], [8.809, 4.803, 24.596], [9.889, 10.293, 16.204], [10.255, 8.306, 23.08], [6.106, 3.45, 18.449], [5.67, 0.702, 17.571], [9.659, 2.814, 18.898], [1.126, 1.308, 24.555], [8.812, 1.302, 24.597], [1.674, 8.495, 20.454], [9.14, 6.556, 22.786], [3.569, 4.808, 24.593], [9.156, 10.249, 18.919], [3.437, 7.024, 18.895], [0.08, 8.501, 18.826], [7.351, 5.354, 16.715], [5.199, 6.597, 12.965], [6.804, 10.063, 12.24], [10.338, 9.605, 13.792], [3.121, 7.789, 14.461], [6.459, 1.982, 15.642], [10.364, 1.909, 14.424], [1.265, 1.96, 16.686], [2.918, 6.955, 16.636], [3.486, 2.308, 18.524], [5.515, 9.184, 14.279], [1.388, 8.354, 12.666], [8.474, 8.225, 15.294], [1.899, 4.918, 15.542], [0.608, 6.559, 13.785], [9.946, 4.41, 15.012], [9.687, 4.869, 17.414], [6.747, 6.813, 14.739], [9.052, 6.768, 18.902]]}, "structure_after_r2SCAN": {"cell_angstrom": [10.5, 10.5, 30.0], "elements": "Si Si Si O O Si O Si O O O O O Si O Si O Si O O O Si O O Si O O O O O Si Si Si O Si Si O Si O O O O Si O Si O O O O O Si Si O O O Si Si O O O Si O O Si O O O O O O O O Hf O O O Hf O O O O O O O O O O O Hf Hf O O O O Hf O Hf Hf Hf Hf Hf O O O O Hf O Hf O Hf Hf O O O O Hf O O Hf O Hf Hf Hf O O Hf Hf O Hf Hf O O O O Hf O O O O O O O O O O Ce O O Ac O O Ac Ac O Ce O O Ac O O O O Ac Ac O", "tags": "100000100111101010100010000011111100110000011010001111111110111101101000122212212212222111111221112121211212122211211122211221112212212111221221111111111111111111111", "positions_angstrom": [[7.374, 4.307, 12.396], [4.351, 6.326, 8.985], [2.448, 8.462, 8.136], [2.838, 4.144, 6.296], [7.627, 9.33, 5.438], [5.653, 1.527, 7.886], [5.15, 0.792, 9.198], [7.677, 0.293, 6.133], [6.146, 0.677, 6.566], [2.628, 2.251, 12.749], [6.912, 4.079, 13.899], [4.025, 6.226, 10.554], [8.139, 2.928, 11.865], [7.079, 5.138, 6.239], [3.177, 10.372, 13.415], [1.261, 4.443, 6.546], [1.165, 4.26, 13.026], [0.442, 7.311, 6.487], [5.019, 9.239, 10.755], [1.574, 8.473, 6.753], [0.241, 3.421, 5.745], [9.214, 2.897, 6.061], [3.79, 10.505, 18.798], [8.537, 1.519, 5.402], [8.112, 7.9, 6.068], [5.745, 7.101, 8.827], [7.882, 7.853, 7.689], [10.353, 6.924, 7.938], [0.906, 5.885, 10.184], [8.185, 0.371, 14.205], [0.284, 7.196, 9.506], [9.28, 9.801, 14.909], [8.566, 6.967, 11.51], [9.912, 7.726, 10.806], [7.291, 6.694, 8.679], [4.309, 4.074, 6.975], [6.129, 4.662, 11.381], [0.762, 5.398, 14.177], [3.362, 9.729, 8.484], [4.557, 2.524, 7.287], [8.149, 4.062, 5.677], [8.451, 0.153, 7.551], [8.473, 1.536, 8.419], [7.905, 8.104, 12.385], [4.157, 10.211, 9.857], [7.405, 5.312, 7.83], [1.425, 8.362, 9.432], [3.285, 7.091, 8.051], [7.002, 2.208, 8.489], [9.685, 7.836, 5.634], [4.85, 5.602, 11.849], [9.434, 2.386, 11.014], [7.957, 6.536, 10.077], [3.726, 4.614, 12.506], [10.453, 1.644, 11.938], [4.008, 9.467, 14.53], [3.636, 1.054, 12.366], [8.889, 1.244, 9.946], [10.0, 3.646, 10.171], [4.376, 4.826, 8.409], [2.44, 3.741, 12.169], [8.5, 5.549, 12.31], [2.114, 3.66, 10.572], [0.892, 4.327, 9.757], [0.984, 4.418, 8.166], [3.13, 0.488, 10.89], [5.177, 1.389, 12.554], [9.368, 2.627, 7.659], [3.477, 9.908, 16.012], [7.318, 6.586, 5.504], [1.026, 5.926, 5.908], [5.529, 4.662, 6.049], [2.742, 10.912, 20.528], [3.812, 7.166, 22.547], [6.3, 1.92, 24.306], [3.812, 10.666, 22.549], [8.51, 3.614, 20.345], [6.342, 7.167, 22.35], [1.095, 7.162, 22.371], [7.847, 5.477, 20.517], [6.299, 5.418, 24.304], [3.5, 1.912, 24.367], [6.857, 9.436, 19.754], [8.739, 8.914, 24.37], [1.054, 5.413, 24.327], [6.3, 8.923, 24.3], [9.069, 3.659, 22.555], [3.714, 2.405, 15.728], [8.188, 10.82, 20.528], [5.162, 8.893, 18.781], [4.302, 8.852, 20.783], [4.462, 1.653, 20.773], [8.75, 2.435, 16.158], [6.341, 10.673, 22.346], [2.351, 7.163, 23.95], [9.298, 8.977, 20.786], [5.347, 2.217, 19.039], [2.733, 3.903, 16.699], [10.187, 1.911, 22.85], [2.988, 1.021, 17.14], [7.592, 10.664, 23.934], [6.032, 7.088, 19.422], [1.096, 10.664, 22.369], [4.133, 5.385, 16.812], [2.887, 5.465, 20.644], [2.351, 3.662, 23.95], [7.159, 2.023, 20.059], [10.184, 5.411, 22.852], [10.37, 4.955, 20.686], [7.592, 7.164, 23.937], [2.351, 10.664, 23.951], [9.069, 10.662, 22.553], [0.948, 7.608, 17.191], [1.257, 10.862, 18.113], [6.344, 3.662, 22.347], [1.572, 4.061, 20.146], [9.569, 1.893, 20.894], [1.493, 4.631, 18.192], [7.592, 3.66, 23.936], [3.499, 8.913, 24.366], [4.93, 5.416, 22.831], [9.969, 1.701, 17.52], [7.866, 7.428, 20.311], [1.096, 3.658, 22.368], [3.815, 3.665, 22.551], [2.796, 7.473, 20.58], [5.791, 5.811, 17.889], [5.29, 7.865, 16.97], [4.93, 8.917, 22.828], [4.932, 1.916, 22.83], [1.786, 2.054, 20.322], [1.055, 8.915, 24.327], [8.738, 5.41, 24.368], [9.909, 10.537, 16.235], [10.185, 8.914, 22.852], [5.973, 4.055, 18.742], [5.673, 1.15, 17.42], [9.43, 3.393, 18.605], [1.056, 1.915, 24.327], [8.742, 1.91, 24.369], [1.605, 9.041, 20.238], [9.069, 7.163, 22.558], [3.498, 5.415, 24.365], [9.085, 10.816, 18.75], [3.421, 7.57, 18.697], [-0.011, 9.09, 18.527], [7.282, 5.713, 16.695], [5.345, 6.696, 12.852], [6.874, 10.245, 12.04], [10.537, 9.873, 13.848], [3.269, 8.024, 14.371], [6.41, 2.031, 15.288], [10.355, 2.158, 14.252], [1.217, 2.362, 16.488], [2.922, 7.322, 16.508], [3.457, 2.736, 18.274], [5.578, 9.551, 14.245], [1.447, 8.687, 12.486], [8.698, 8.369, 15.291], [1.898, 5.372, 15.388], [0.644, 6.814, 13.485], [9.968, 4.737, 14.853], [9.71, 5.484, 17.205], [6.762, 7.154, 14.698], [8.992, 7.412, 18.68]]}, "run_times": ["melt and quench of 2 cells with the learned potential PET-MAD, 64 runs (165 atoms): 2,107 to 7,137 s each on 4 vCPUs (AMD EPYC, Intel Xeon).", "r²SCAN relaxation, 128 runs (165 atoms): 450 to 18,720 s each on 16 vCPUs (AMD EPYC, Intel Xeon).", "HSE06 single point, 4 runs (165 atoms): 809 to 3,202 s each on 16 vCPUs (AMD EPYC, Intel Xeon)."]}